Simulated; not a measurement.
{"formula": "Mg3Pd2CuIn3", "space_group": "P-62m", "property": "Bader charges", "method": {"name": "r²SCAN, with Bader's analysis of the density", "program": "our DFT code", "known_error": "In our tests on over 100 crystals, our DFT code's and VASP's mean charges of an element differed by 0.01 e in the median, and by about 0.3 e at most, in perchlorates, where our DFT code's match a calculation with all the electrons."}, "notes": ["A Bader charge is not an oxidation state: in a salt it's usually smaller, and in an alloy it also counts how the atoms share the space.", "Our own script averages the atoms' charges, and gives any maximum of the density on a bond between two like atoms of a non-metal or metalloid to those atoms.", "Electrons between the atoms, as in an electride, count as an atom's unless the density has a maximum there."], "values": {"mean_charges_e": {"Mg": 1.57, "Pd": -1.58, "Cu": -0.71, "In": -0.29}, "mean_basin_volumes_Å3": {"Mg": 6.3, "Pd": 27.6, "Cu": 18.1, "In": 24.1}}, "structure": {"cell": {"a": 7.708, "c": 3.196}, "sites": [["Mg", "3f", 0.3877, 0, 0], ["Pd", "2d", "1/3", "2/3", 0.5], ["Cu", "1a", 0, 0, 0], ["In", "3g", 0.7181, 0, 0.5]], "relaxed_in": "r²SCAN", "starting_structure": "a calculated one from the Alexandria database"}, "ground_state": {"method": "r²SCAN", "program": "our DFT code", "energy_above_hull_meV_per_atom": 20, "magnetic_order": "none"}, "run_times": {"this_property": ["Our DFT code, r²SCAN single point with Bader charges (9 atoms, 735 k-points): 34 s on 4 vCPUs (AMD EPYC)."]}}